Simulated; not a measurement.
{"formula": "Rb2GdYO4", "space_group": "P-3m1", "property": "effective masses", "method": {"name": "r²SCAN without spin–orbit coupling or phonons, as the bare bands' conductivity masses, averaged over each edge's carriers at 300 K", "program": "The DFT code and BoltzTraP2 26.3.1", "known_error": "We have no test on magnets or on bands as narrow as its holes', whose masses depend strongly on the functional, and whose real carriers often hop as small polarons."}, "notes": ["A carrier's mass is the harmonic mean over directions.", "The distance to the next band is the least at one k-point, among the states within 0.1 eV of the edge.", "The masses are averaged over magnetic domains.", "Spin–orbit coupling on its heavy atoms can change the masses markedly.", "The moments are held in their order, which a real crystal may have lost at 300 K. Another order, even of nearly the same energy, can halve or double a heavy mass.", "Values are capped at 50 mₑ. A heavier mass is only rough, and the interpolation's noise can make it far too light.", "The remaining notes are on the crystal's structure and ground state.", "The gap in r²SCAN is typically 20 to 30% too narrow, by our tests.", "r²SCAN can choose the wrong magnetic order, or give one to a crystal that really has none."], "values": {"electron_mass_mₑ": 0.76, "electron_masses_by_direction_mₑ": {"in the ab plane": 0.68, "along c": 0.96}, "electron_density_of_states_mass_mₑ": 1.5, "effective_density_of_conduction_states_at_300_K_per_cm3": 4.7e+19, "distance_to_the_next_conduction_band_of_its_spin_eV": 0.06, "hole_mass_mₑ": 4.2, "hole_masses_by_direction_mₑ": {"in the ab plane": 2.8, "along c": "over 50"}, "hole_density_of_states_mass_mₑ": 7.1, "effective_density_of_valence_states_at_300_K_per_cm3": 4.8e+20, "distance_to_the_next_valence_band_of_its_spin_eV": 0.01}, "structure": {"cell": {"a": 3.509, "c": 13.025}, "sites": [["Rb", "2d", "1/3", "2/3", 0.2513], ["Gd", "1a", 0, 0, 0], ["Y", "1b", 0, 0, 0.5], ["O", "2d", "1/3", "2/3", 0.5871], ["O", "2d", "1/3", "2/3", 0.9098]], "relaxed_in": "r²SCAN", "starting_structure": "a calculated one from the Open Quantum Materials Database"}, "ground_state": {"method": "r²SCAN", "program": "dft", "energy_above_hull_meV_per_atom": 1, "magnetic_order": "antiferromagnetic"}, "notes_on_the_results": {"notes": ["Holes: 2.84 mₑ in the ab plane and 340 along c, with a harmonic mean of 4.24. Their density-of-states mass, with all bands and valleys, is 7.15 mₑ. At the edge's own wavevector, the next band of its spin lies 0.07 eV lower. Among the states within 0.1 eV of the edge, that vertical distance falls to about 0.01 eV.", "The magnetic cell is twice as large as the crystal's primitive cell. That folds the bands, so the next band can be the same one, brought from another wavevector."]}, "run_times": {"this_property": ["r²SCAN single point with band energies, 6 runs (16 atoms, 288 k-points, spin-polarised): from 25 s (bands at 57 k-points) to 59 s (bands at 320 k-points) on 16 vCPUs, summing to 4.6 min.", "BoltzTraP2, band interpolation and Boltzmann transport (16 atoms, 20 bands, 622 irreducible k-points): 35 s on 4 vCPUs (Intel Xeon).", "Together these used 76 vCPU-minutes."]}}